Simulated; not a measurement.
{"formula": "BaGa2Sn3", "space_group": "P6/mmm", "property": "orbital make-up of the electronic states", "method": {"name": "r²SCAN, with Löwdin's projections of the states", "program": "our DFT code", "known_error": "In our tests on 61 crystals, our DFT code and VASP agreed within 0.05 eV on a centre and 1 point on a share nine times in ten, but another choice of orbitals often changes a share by 10 to 60% of itself, and typically moves a centre by 0.1 eV, or by 0.3 for an early metal's d and 0.7 for a metal's p."}, "notes": ["Our DFT code projects the states on free atoms' orbitals, made orthogonal by Löwdin's method, and our own script averages over energy, so counts and shares are approximate.", "A shell's centre is the mean energy of the middle 80% of its filled states, over all its element's atoms, and its marks are the means around their 10% and 90% points. Its count includes its share of the bonds, so a formally empty shell has one too.", "Energies are from the Fermi level, and states are counted down to −17 eV. A shell may have gaps between its marks, so its centre is a mean and needn't be a level. Weight in a distant band can pull a mark far out, and the centre too.", "Densities of states are of both spins, and are converged to about 5%, except beside narrow peaks and in dips. Those at the Fermi level are averaged over about 0.1 eV, so beside a steep edge they take in its tail.", "The rest of the states lies in shells that aren't named, such as most elements' outer s, or in no orbital, as between the atoms. Most metals' empty p shells aren't projected on, so their neighbours' counts and shares take in part of that weight.", "The empty d shell of Ba is projected on for the shares, and not for the counts.", "The d shell of Ba is wide enough to take in part of the neighbours' states, so its weight at the Fermi level can be too high.", "These states are calculated without spin–orbit coupling, which would split Ba 5p and Sn 5p.", "The remaining notes are on the crystal's structure and ground state.", "r²SCAN puts grey tin, the reference for Sn, about 0.1 eV per atom too far below white tin, the metal (against the real difference in Mehl et al., arXiv:2010.07168). So a metal's formation energy can be about 0.1 eV too high for each Sn atom, as our fit to measured intermetallics also finds, with a wide scatter. That changes its energy above the hull only where elemental Sn is a competing phase."], "structure": {"cell": {"a": 6.483, "c": 4.664}, "sites": [["Ba", "1a", 0, 0, 0], ["Ga", "2c", "1/3", "2/3", 0], ["Sn", "3g", 0.5, 0, 0.5]], "relaxed_in": "r²SCAN", "starting_structure": "a calculated one from the Alexandria database"}, "values": {"filled_shells": {"Ba 5p": {"electrons_per_atom": 6.0, "centre_eV": -14.56, "lower_mark_eV": -14.6, "upper_mark_eV": -14.5}, "Ga 4s": {"electrons_per_atom": 1.5, "centre_eV": -5.44, "lower_mark_eV": -9.6, "upper_mark_eV": -1.1}, "Ga 4p": {"electrons_per_atom": 2.0, "centre_eV": -3.75, "lower_mark_eV": -9.2, "upper_mark_eV": -0.6}, "Sn 5s": {"electrons_per_atom": 1.5, "centre_eV": -6.76, "lower_mark_eV": -10.1, "upper_mark_eV": -1.7}, "Sn 5p": {"electrons_per_atom": 2.6, "centre_eV": -3.2, "lower_mark_eV": -8.1, "upper_mark_eV": -0.6}}, "states_at_the_fermi_level_per_eV_per_atom": 0.42, "mean_states_per_eV_per_atom_in_ranges_from_the_fermi_level": {"−1.5 to 0 eV": 0.45, "−0.3 to 0 eV": 0.44, "0 to 0.3 eV": 0.47, "0 to 1.5 eV": 0.57}, "shares_at_the_fermi_level_percent": {"Sn 5p": 40, "Ga 4p": 23, "Ba 5d": 14, "Ga 4s": 10, "Sn 5s": 9, "the rest": 4}, "states_at_the_fermi_level_per_eV_per_atom_of_its_element": {"Ba 5d": 0.37, "Ga 4s": 0.13, "Ga 4p": 0.29, "Sn 5s": 0.076, "Sn 5p": 0.34}}, "ground_state": {"method": "r²SCAN", "program": "our DFT code", "energy_above_hull_meV_per_atom": 193, "magnetic_order": "none"}, "notes_on_the_results": {"notes": ["Within 1.5 eV of the Fermi level the density of states, per eV and atom and averaged over about 0.1 eV, is highest (0.71) at the upper end of that range. Within 1.5 eV of the Fermi level it is lowest (0.39) at −0.05 eV."]}, "run_times": {"this_property": ["Our DFT code, r²SCAN single point with density of states, 2 runs (6 atoms, 392 k-points, 2,016-point k-mesh for the density of states): 60 to 61 s each on 4 vCPUs (Intel Xeon).", "Of these, the runs added for the analysis of the shells (methods run: r²SCAN) used 4.0 vCPU-minutes.", "Of these, the runs added for the analysis of the Fermi level (methods run: r²SCAN) used 4.1 vCPU-minutes.", "A calculation may also rest on runs that weren't added for it."]}}